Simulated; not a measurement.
{"formula": "Cu4ZrSe4", "space_group": "I-42m", "property": "large polarons", "method": {"name": "r²SCAN, by Fröhlich's model and Feynman's solution of it, from the band masses, the Born charges and the vibrations at Γ", "program": "dft", "known_error": "In our tests on six simple semiconductors and halides, the electrons' coupling lay within 20% of the value that follows from measurements in five (listed by Devreese, arXiv:cond-mat/0004497) and was half of it in CuCl (whose measured phonon we took from memory), and holes, edges of d or f bands and compounds of Pb, Bi or Po weren't tested."}, "notes": ["Spin–orbit coupling is left out. Where an edge is made of the levels of Se, other than s levels, it can change that carrier's mass severalfold, and the other values change with the mass.", "Masses are in electron masses, at the polar phonons' energy from each band edge, and α is the Fröhlich coupling. The model leaves out short-range forces, which can trap a carrier whatever its α.", "The remaining notes are on the crystal's structure and ground state.", "r²SCAN puts Cu's and Ag's filled d levels too high, so such a compound's gap is typically 0.6 to 1.1 eV too narrow, and can close."], "values": {"electron_frohlich_coupling": 0.222, "electron_polaron_binding_meV": 5.6, "electron_polaron_mass_m_e": 0.48, "hole_frohlich_coupling": 0.337, "hole_polaron_binding_meV": 8.5, "hole_polaron_mass_m_e": 1.2, "mean_longitudinal_polar_phonon_meV": 25}, "structure": {"cell": {"a": 5.722, "c": 11.45}, "sites": [["Cu", "4c", 0, 0.5, 0], ["Cu", "4e", 0, 0, 0.2463], ["Zr", "2a", 0, 0, 0], ["Se", "8i", 0.2439, 0.2439, 0.3722]], "relaxed_in": "r²SCAN", "starting_structure": "a calculated one from the Alexandria database"}, "ground_state": {"method": "r²SCAN", "program": "dft", "energy_above_hull_meV_per_atom": 53, "magnetic_order": "none"}, "notes_on_the_results": {"notes": ["ε∞ is 8.63 and ε₀ is 9.69, and 1/ε∞ − 1/ε₀, as a mean over directions, is 0.0127. The longitudinal polar modes that screen most lie between 14 and 38 meV.", "Electrons, at Γ: the conductivity mass is 0.46, and α uses ⟨√m⟩² = 0.56. Summed over the polar modes, α is 0.22, and with a mean phonon of 25 meV the length √(ħ/2mω) is 16.4 Å. The polaron is bound by 5.6 meV, and its mass is 0.48. With the band's anisotropy, the coupling is taken to add to the polaron's mass as α = 0.29 would in a round band. By direction and band, the masses run from about 0.30 to 3.3 or more, so one mass stands for them only roughly.", "Holes, at Γ: the conductivity mass is 1.2, and α uses ⟨√m⟩² = 1.3, over 2 bands. Summed over the polar modes, α is 0.34, and with a mean phonon of 25 meV the length √(ħ/2mω) is 11.0 Å. The polaron is bound by 8.5 meV, and its mass is 1.2. By direction and band, the masses run from about 0.33 to 6.1 or more, so one mass stands for them only roughly."]}, "run_times": {"this_property": ["r²SCAN DFPT Γ-point phonons, permittivity and Born charges with their ground state (9 atoms, 75 k-points, further k-points of its own for the field's response): 43 s on 16 vCPUs (Intel Xeon).", "r²SCAN single point with band energies (9 atoms, 75 k-points, bands at 49 k-points): 31 s on 4 vCPUs (Intel Xeon).", "Together these used 14 vCPU-minutes."]}}